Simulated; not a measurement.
{"material": "amorphous Ga₀.₈Hf₀.₂O₁.₃₇N₀.₁₅ on Si", "family": "amorphous insulators on silicon, germanium and other cubic channels", "design": {"channel": "Si", "host": "Ga", "guest": "Hf", "share": 0.2, "nitrogen": 0.1}, "what": "band alignment of amorphous Ga₀.₈Hf₀.₂O₁.₃₇N₀.₁₅ and Si(001), as the mean of 10 stacks", "method": "A stack is periodic, with two abrupt interfaces on Si(001), and has no native oxide, interlayer, hydrogen or fixed charge. The insulator has just enough extra anions to take the electrons of the faces' cut bonds. The insulator was melted and quenched between the faces by the learned potential PET-MAD, with every mass set to 25 u, under restraints that keep the channel whole, its back bonds free of anions, the anions apart and the film unpolarised. Then r²SCAN relaxed it for up to about eight steps at one k-point, with the channel's inner planes held, and lined up the two sides by the potentials at their atoms. The insulator's edges are medians over 6 cells of the glass alone, which PET-MAD quenched and r²SCAN relaxed. They are from PBE0 with 1/ε∞ of exact exchange, in one snapshot of PET-MAD's zero-point and 300 K vibrations. The channel's edges are HSE06's at r²SCAN's lattice, with the valence edge raised as spin–orbit coupling raises r²SCAN's. The code is our DFT code, but for the channel's lattice and spin–orbit shift and the glass's ε∞, which are VASP's. The optical permittivity is from r²SCAN in VASP.", "check_against_measurements": {"summary": "This method failed its check, against internal photoemission from one group on 12 channels and photoemission from seven groups on silicon. Between channels, a change in the insulator's conduction edge over the channel's valence edge was 0.68 eV off (root mean square), where 0.5 was allowed and predicting no change gives 0.70. A change of insulator was 0.69 eV off for electrons, against 0.64, and 0.87 for holes, against 0.92. Without silica, both were about twice as far off as predicting no change. Against internal photoemission, the conduction edges of insulators other than silica lay 0.5 eV too low on silicon, on average, and 0.5 eV too high on germanium. Barriers for holes were 0.7 eV too high on average, and Al₂O₃'s and HfO₂'s on silicon 0.9 to 2.3 eV too high. Nine of the alloy channels weren't compared, SiGe among them. The channel's gap, which the barrier for electrons subtracts, is unchecked, as are the density, the permittivity and the bonds.", "properties": {}}, "caveats": ["The potential feels no long-range field, and it sets where the ions near the interface end up, and so the interface's dipole. Melting eight pairs again in r²SCAN moved their mean barriers by up to 0.7 eV, and the standard errors leave that out.", "A stack has a gap if r²SCAN gives it over 0.3 eV at its one k-point. The others are averaged in, and the mean is unsound if they are the majority.", "By our own rule, a cell is partly crystallised if its cations' strongest Bragg peak is over half a perfect crystal's. Glassy ones have 0.15 to 0.4 of it, and some lie between.", "The hybrid's gaps of these glasses can miss those of real films by about 2 eV either way. Silica's is 9.9 eV against a measured 8.9 (Afanas'ev and Stesmans, 2000)."], "percent_of_stacks_with_a_gap": 20.0, "channel_gap_ev": 1.117, "values": {"electron_barrier_ev": null, "hole_barrier_ev": null, "insulator_gap_ev": 4.507, "density_g_cm3": 5.94, "optical_permittivity": 3.749}, "standard_errors_of_sampling": {"electron_barrier_ev": 0.1, "hole_barrier_ev": 0.086, "insulator_gap_ev": 0.068, "density_g_cm3": 0.08, "optical_permittivity": 0.042}, "standard_deviation_between_stacks_ev": 0.265, "with_the_glass_edges_from": {"r2scan": {"electron_barrier_ev": null, "hole_barrier_ev": null}, "hse06": {"electron_barrier_ev": null, "hole_barrier_ev": null}, "dielectric_dependent_pbe0_at_rest": {"electron_barrier_ev": null, "hole_barrier_ev": null}}, "partly_crystallised_but_counted_with_the_rest": {"stacks": "0 of 10", "cells_of_the_glass": "0 of 6"}, "definitions": "The barrier for holes is the channel's valence edge less the insulator's, and that for electrons is the insulator's conduction edge less the channel's. By our own rule, the glass's valence edge passes over one filled level for every 20 anions, which in oxides usually puts it 0.2 to 0.7 eV under the highest, and with nitrogen can put it further. Its conduction edge passes over up to as many empty levels that are spread over fewer than ten atoms.", "notes_on_the_results": {"why_null": "Most of this design's stacks have no gap, so charge can cross their interfaces and pin the line-up. The mean barriers are left null, as are those of each stack with no gap."}, "run_times": ["r²SCAN and HSE06 on the channel's crystal in our DFT code (8 atoms): 26 s on 16 vCPUs (Intel Xeon).", "melt, quench and vibrations of the glass with PET-MAD, 6 runs (116 atoms): 2,248 to 2,426 s each on 4 vCPUs (AMD EPYC).", "r²SCAN relaxation of the glass in our DFT code, 6 runs (116 atoms): 146 to 1,427 s each on 16 vCPUs (AMD EPYC, Intel Xeon).", "levels of the glass in our DFT code, once with HSE06 and twice with dielectric-dependent PBE0, 6 runs (116 atoms): 472 to 779 s each on 16 vCPUs (AMD EPYC, Intel Xeon).", "melt and quench of the insulator on the channel with PET-MAD, 10 runs (242 atoms): 514 to 1,281 s each on 16 vCPUs (AMD EPYC, Intel Xeon).", "r²SCAN relaxation of the stack in our DFT code, 10 runs (242 atoms): 130 to 338 s each on 16 vCPUs (AMD EPYC, Intel Xeon)."]}